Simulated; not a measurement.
{"formula": "CsK2Ho(PO4)2", "space_group": "P-3m1", "property": "point defect", "of": {"defect": "Cs on K's site"}, "method": {"name": "r²SCAN supercell at one k-point, searched from several starting structures in PBEsol, corrected for its size, and set against HSE06's band edges", "program": "VASP 6.6.1, with our DFT code for the band edges and the permittivity, and pydefect 0.10.1 for the correction"}, "notes": ["Charges from +2 to −2 were calculated, in a supercell of 56 atoms whose images lie 9.8 Å apart. There, at one mean-value k-point, away from Γ, VASP relaxed 15 defect structures with PBEsol, and then, with r²SCAN, the best at each charge that the defect held. A relaxation stops, often at its first step in the second functional, once it is predicted to gain under 4 meV more in the first or 8 meV in the second, and that gain is counted. One that runs out of steps may have up to 50 meV left. The size correction (after Kumagai and Oba) uses a static permittivity of 8.0 to 8.7 by axis.", "Aligned by the mean electrostatic potential, HSE06's valence-band top lies 0.81 eV below r²SCAN's, and its conduction-band bottom 0.18 eV above r²SCAN's, whose gap is 5.81 eV with the supercell's settings. The 4f electrons of Ho are held in the core, so any band edge, level or trapping that they would bring is left out. Unless it is said below, a deep level stays put while those edges move, so its depth changes by that edge's shift.", "O₂ is taken as no richer than at 1000 K and 1 bar, and all else is at 0 K.", "An electron that might trap itself beside it wasn't sought. Only the nearest neighbours are listed, so longer bonds may be left out. HSE06 often makes so wide a gap too narrow, by a few tenths of an eV or, in the widest, by over 2 eV, so levels may lie further from one edge or both than is given, and one just inside the true gap may be missed. The edges' error also passes into the formation energies of charged states, and of those with a shallow or localised carrier.", "The remaining notes are on the crystal's structure and ground state.", "Ho is calculated as trivalent, with its 4f electrons held in the core, so their moment and levels are left out. Its PAW file is pslibrary's, regenerated with an added f projector that was set by agreement with VASP.", "The gap in r²SCAN is usually too narrow, but the 4f levels that are left out, above all Pr's and Tb's, can really lie inside a wide gap, and make the real one narrower still."], "caution": "Some of these results are doubtful; see the notes after them.", "structure": {"cell": {"a": 5.651, "c": 7.955}, "sites": [["Cs", "1a", 0, 0, 0], ["K", "2d", "1/3", "2/3", 0.254], ["Ho", "1b", 0, 0, 0.5], ["P", "2d", "1/3", "2/3", 0.7313], ["O", "2d", "1/3", "2/3", 0.9214], ["O", "6i", 0.1849, 0.8151, 0.6624]], "relaxed_in": "r²SCAN", "starting_structure": "a measured one from the Crystallography Open Database"}, "values": {"host_band_gap_eV": 6.8, "stable_charges": [0], "transition_levels": [], "formation_energy_with_fermi_level_at_valence_band_top_eV": {"0": 0.18}, "formation_energy_with_fermi_level_in_mid_gap_eV": 0.18, "growth_for_these_energies": {"favours_the_defect": "most", "chemical_potentials_from_elements_at_0_K_eV": {"Cs": -2.2, "K": -2.44}, "in_equilibrium_with": ["solid Cs₃Ho(PO₄)₂ (structure by analogy)"]}, "opposite_growth": {"chemical_potentials_from_elements_at_0_K_eV": {"Cs": -2.1, "K": -2.16}, "in_equilibrium_with": ["solid K₃Ho(PO₄)₂ from the Materials Project"], "adds_to_formation_energy_eV": 0.16}}, "ground_state": {"method": "r²SCAN", "program": "our DFT code", "energy_above_hull_meV_per_atom": 0, "magnetic_order_without_4f_moments": "none"}, "notes_on_the_results": {"notes": ["At a charge of 0, it has 7 O at 2.73 to 2.99 Å and 3 P at 3.30 Å, where K had 7 O at 2.65 to 2.91 Å and 3 P at 3.26 Å. At a charge of +1 the defect has the localised hole. 69% of its orbital is on one O, with 19% on another O nearby. The first O's bond to P, of 1.51 Å, lengthens by 0.07 Å, its bond to K, of 2.69 Å, lengthens by 0.25 Å, and its 4 bonds to Cs, of 3.32 to 3.51 Å, change by between −0.05 and +0.18 Å.", "The following capture's numbers are only for information, and aren't settled, since the energy of one of its two charges isn't. At a charge of +1 the defect can capture an electron from the conduction-band bottom, which frees 5.75 eV. The atoms then move, by 3.7 amu^½ Å in mass-weighted distance, and give 1.35 eV to phonons, so the emission peaks at 4.41 eV. Of that relaxation, 0.48 eV is the correction for the cell's size, mostly for the ions' polarisation beyond it. The motion and its forces are only those within the cell. By the forces that set off that motion, the phonons' mean energy is 80 meV, and so the Huang–Rhys factor is 17. That makes the band 0.77 eV wide at half its height in the cold, and 0.81 eV at 300 K. The two states' parabolas cross 3.6 eV up, which is the classical barrier to capture without light. Any error in HSE06's gap passes into these energies.", "A hole traps itself beside it by 1.05 eV, and in the perfect crystal by 1.04 eV, so the defect hardly binds it, and the energy and levels at a charge of +1 aren't counted.", "These numbers aren't settled, and are only for information. With the Fermi level at the valence-band top, the formation energy came out at −0.88 eV at a charge of +1. A localised carrier's energy is from an orbital of the distorted cell without it, and moves with its band edge from r²SCAN to HSE06. Counted from the valence-band top, the runs put the level (+1/0) at 1.05 eV."], "on_the_method": {"known_error": "This sort of defect wasn't checked systematically, but donors' levels deeper than 0.1 eV were 0.4 eV from measured ones on average, and anion vacancies' 0.6 eV; formation energies were 0.5 eV off for Schottky and Frenkel pairs, nearly all in halides, and a like calculation of neutral oxygen vacancies was 0.8 eV off."}}, "run_times": {"this_property": ["Our DFT code, r²SCAN single point (14 atoms, 48 k-points): 7 s on 4 vCPUs (AMD EPYC).", "Our DFT code, HSE06 single point with band energies (14 atoms, 36 k-points, bands at 1 k-point): 33 s on 16 vCPUs (AMD EPYC).", "Our DFT code, r²SCAN single point with band energies (14 atoms, 100 k-points, bands at 4 k-points): 12 s on 4 vCPUs (AMD EPYC).", "Our DFT code, r²SCAN DFPT Γ-point phonons, permittivity and Born charges with their ground state (14 atoms, 48 k-points): 2.5 min on 16 vCPUs (AMD EPYC).", "pydefect, finite-size charge corrections, 16 runs: 2 to 4 s each on 4 vCPUs (AMD EPYC), summing to 46 s.", "Its runs, timed or not, include those on the perfect crystal, and any on an element, but not those behind its hull of competing phases."]}}